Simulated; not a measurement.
{"material": "amorphous Zr₀.₉Er₀.₁O₁.₆₇N₀.₁₉ on GaN", "family": "amorphous insulators on GaN and silicon carbide", "design": {"channel": "GaN", "host": "Zr", "guest": "Er", "share": 0.1, "nitrogen": 0.1}, "what": "one cell of amorphous Zr₀.₉Er₀.₁O₁.₆₇N₀.₁₉", "formula": "Er4Zr31N6O59", "method": "Quenched from the melt with the learned potential PET-MAD, which also gave the vibrations, and relaxed with its cell in r²SCAN (our DFT code). The gap with vibrations is from one snapshot, so its difference from the gap at rest is noisy. A gap is at Γ. It passes over one filled level for every 20 anions, and up to as many empty ones that are spread over fewer than ten atoms. The optical permittivity is from r²SCAN in VASP.", "check_against_measurements": {"summary": "Barriers for holes were compared with 18 photoemission values from three groups, mostly of simple oxides on GaN. A change of insulator within one group's values was 0.63 eV off, against 1.03 eV for predicting no change, but among the metal oxides alone it was hardly better than predicting no change. Barriers for electrons failed the same check (1.6 eV off, no better than no change), and oxynitrides, the interface's own dipole and the other properties are unchecked.", "properties": {"barrier for holes": {"bar": "missed, with an error in a change of 0.63 eV, where 0.5 was allowed and predicting no change gives 1.03", "least_change_taken_as_resolved": "0.65 eV"}}, "failed": {"barrier for electrons": "an error in a change of 1.63 eV, against a bar of 0.50 and 1.60 for predicting no change"}}, "known_limit": "Against 12 measured cases on GaN and SiC, ten of this method's conduction edges were within about 0.8 eV, as often high as low. MgO's was about 3 eV too low, and that of an oxide of Al and Ti 1.5 eV too high. So a change in the barrier for electrons between insulators was no better than predicting none. Where our DFT code holds a lanthanide's 4f shell in the core, it uses pslibrary's PAW files with an added f projector. That projector was set by agreement with VASP, so a repeat in VASP isn't wholly independent.", "caveats": ["The learned potential treated Er as Y. DFT has Er with its 4f shell in the core, so the edges leave out any 4f levels.", "By our own rule, a cell is partly crystallised if its cations' strongest Bragg peak is over half a perfect crystal's. Glassy ones have 0.15 to 0.4 of it, and some lie between.", "The hybrid's gaps of these glasses can miss those of real films by about 2 eV either way. Silica's is 9.9 eV against a measured 8.9 (Afanas'ev and Stesmans, 2000), and MgO's barriers on GaN are 2.3 eV for holes and 0.1 for electrons, against a measured 1.2 and 2.8 (Supardan and colleagues, 2019)."], "quench_ps": 13.8, "partly_crystallised": false, "density_g_cm3": 5.919, "optical_permittivity_zz": 4.992, "gap_ev": {"r2scan": 3.513, "hse06": 4.408, "dielectric_dependent_pbe0": 4.747, "dielectric_dependent_pbe0_with_vibrations": 4.481}, "cations": {"Er": {"anions_around": 6.75, "median_bond_angstrom": 2.294}, "Zr": {"anions_around": 6.645, "median_bond_angstrom": 2.146}}, "largest_force_left_ev_angstrom": 0.045, "structure_from_learned_potential": {"lattice_angstrom": [[10.883, 0.0, 0.0], [0.0, 10.883, 0.0], [0.0, 0.0, 10.883]], "sites_fractional": [["O", 0.4107, 0.9207, 0.0546], ["Zr", 0.334, 0.4028, 0.6835], ["N", 0.6872, 0.31, 0.9734], ["O", 0.2839, 0.0955, 0.9126], ["Zr", 0.7186, 0.9602, 0.4128], ["Zr", 0.2785, 0.5358, 0.9413], ["N", 0.4952, 0.0551, 0.7879], ["Zr", 0.0457, 0.4118, 0.4868], ["O", 0.5051, 0.3414, 0.7498], ["O", 0.2696, 0.9728, 0.2303], ["Zr", 0.9347, 0.6847, 0.3073], ["O", 0.5624, 0.7483, 0.1434], ["O", 0.063, 0.2264, 0.5425], ["O", 0.8554, 0.8839, 0.9238], ["O", 0.0727, 0.2919, 0.2988], ["Zr", 0.6481, 0.4403, 0.8374], ["Zr", 0.3987, 0.3783, 0.1575], ["Zr", 0.9094, 0.7565, 0.6064], ["O", 0.2184, 0.5714, 0.1357], ["Zr", 0.2357, 0.8908, 0.4093], ["O", 0.4274, 0.1962, 0.5412], ["O", 0.3987, 0.4998, 0.3079], ["Zr", 0.3856, 0.9172, 0.8733], ["Er", 0.2296, 0.7969, 0.1108], ["N", 0.79, 0.4235, 0.7078], ["O", 0.2646, 0.7016, 0.5002], ["O", 0.7401, 0.5607, 0.3314], ["O", 0.0851, 0.5207, 0.3343], ["O", 0.6342, 0.1088, 0.5148], ["Zr", 0.4626, 0.013, 0.5995], ["O", 0.8997, 0.9256, 0.6896], ["O", 0.5694, 0.8201, 0.8589], ["Zr", 0.4346, 0.2148, 0.8799], ["N", 0.5763, 0.0729, 0.2744], ["N", 0.2882, 0.3562, 0.8641], ["O", 0.7034, 0.5667, 0.9727], ["O", 0.6114, 0.8293, 0.3536], ["O", 0.218, 0.3058, 0.1079], ["O", 0.2833, 0.5784, 0.7462], ["Zr", 0.0285, 0.0319, 0.5703], ["Zr", 0.0678, 0.4406, 0.1404], ["Zr", 0.8562, 0.2239, 0.9267], ["Er", 0.7615, 0.4498, 0.1358], ["O", 0.3957, 0.8277, 0.6809], ["O", 0.8588, 0.8248, 0.4402], ["O", 0.1212, 0.0586, 0.3917], ["Zr", 0.9749, 0.4952, 0.792], ["O", 0.2619, 0.0181, 0.5648], ["Zr", 0.2141, 0.7379, 0.6793], ["Zr", 0.2518, 0.603, 0.3417], ["O", 0.3374, 0.2202, 0.3182], ["O", 0.8694, 0.3454, 0.4666], ["O", 0.7592, 0.0739, 0.0227], ["O", 0.4162, 0.9368, 0.4233], ["O", 0.1141, 0.7615, 0.2983], ["O", 0.5374, 0.5896, 0.7896], ["O", 0.3545, 0.7538, 0.2802], ["Zr", 0.4773, 0.9125, 0.2361], ["Zr", 0.0246, 0.9265, 0.8558], ["O", 0.9262, 0.5895, 0.4995], ["O", 0.928, 0.559, 0.1675], ["O", 0.9932, 0.3113, 0.8256], ["Er", 0.5546, 0.6398, 0.3166], ["O", 0.7811, 0.2601, 0.2342], ["O", 0.9288, 0.3444, 0.0606], ["O", 0.0875, 0.0649, 0.7347], ["O", 0.0001, 0.0949, 0.9393], ["Zr", 0.8985, 0.9499, 0.103], ["Zr", 0.7636, 0.2417, 0.5944], ["O", 0.2039, 0.8619, 0.8199], ["O", 0.8628, 0.7958, 0.1883], ["O", 0.7792, 0.155, 0.7593], ["O", 0.5677, 0.606, 0.5205], ["O", 0.0909, 0.8487, 0.5551], ["Zr", 0.7419, 0.5165, 0.5213], ["O", 0.0843, 0.5129, 0.9467], ["O", 0.5669, 0.3377, 0.2358], ["Zr", 0.6409, 0.1803, 0.1257], ["O", 0.0673, 0.88, 0.0368], ["Zr", 0.1878, 0.1451, 0.2082], ["O", 0.8235, 0.0204, 0.2729], ["O", 0.0832, 0.4654, 0.659], ["O", 0.0152, 0.0956, 0.1752], ["O", 0.3484, 0.715, 0.9513], ["O", 0.6371, 0.3502, 0.5011], ["Zr", 0.2449, 0.1985, 0.4906], ["Zr", 0.5334, 0.2252, 0.3903], ["Zr", 0.5607, 0.7237, 0.666], ["Zr", 0.5429, 0.6717, 0.9811], ["O", 0.2548, 0.2338, 0.6827], ["Er", 0.7087, 0.9651, 0.8053], ["O", 0.2478, 0.3983, 0.5013], ["O", 0.8641, 0.0991, 0.4951], ["O", 0.6281, 0.8986, 0.6153], ["O", 0.0284, 0.6923, 0.7429], ["O", 0.752, 0.6756, 0.6543], ["Zr", 0.9176, 0.1808, 0.3217], ["O", 0.4623, 0.2113, 0.0621], ["Zr", 0.152, 0.2089, 0.84], ["N", 0.4513, 0.4963, 0.0282]]}, "structure_after_r2scan": {"lattice_angstrom": [[10.838, -0.1, -0.195], [-0.1, 10.733, 0.028], [-0.195, 0.028, 10.917]], "sites_fractional": [["O", 0.4056, 0.9177, 0.0604], ["Zr", 0.3397, 0.405, 0.6849], ["N", 0.6714, 0.2996, 0.9635], ["O", 0.296, 0.0947, 0.9094], ["Zr", 0.7163, 0.9639, 0.4118], ["Zr", 0.2822, 0.5333, 0.9445], ["N", 0.5014, 0.058, 0.7907], ["Zr", 0.0418, 0.4197, 0.4885], ["O", 0.5122, 0.3425, 0.7452], ["O", 0.2677, 0.9682, 0.2312], ["Zr", 0.937, 0.6859, 0.3103], ["O", 0.5647, 0.7513, 0.1446], ["O", 0.0567, 0.2271, 0.528], ["O", 0.8557, 0.8778, 0.9215], ["O", 0.0754, 0.296, 0.2895], ["Zr", 0.6527, 0.4446, 0.8339], ["Zr", 0.4023, 0.3692, 0.1578], ["Zr", 0.9041, 0.7573, 0.6076], ["O", 0.2187, 0.5683, 0.1428], ["Zr", 0.2313, 0.8891, 0.4098], ["O", 0.4229, 0.2044, 0.5432], ["O", 0.4028, 0.4885, 0.3104], ["Zr", 0.3858, 0.9183, 0.8779], ["Er", 0.2304, 0.7901, 0.1147], ["N", 0.7957, 0.4209, 0.7135], ["O", 0.2652, 0.7008, 0.5031], ["O", 0.7345, 0.5598, 0.3288], ["O", 0.0809, 0.5272, 0.3374], ["O", 0.6291, 0.1097, 0.5183], ["Zr", 0.4597, 0.0174, 0.6037], ["O", 0.9013, 0.9263, 0.6896], ["O", 0.5689, 0.8232, 0.8639], ["Zr", 0.4592, 0.2191, 0.8861], ["N", 0.5772, 0.0724, 0.2811], ["N", 0.3046, 0.3553, 0.865], ["O", 0.7044, 0.5676, 0.9746], ["O", 0.6059, 0.8266, 0.3603], ["O", 0.2147, 0.3003, 0.0976], ["O", 0.2833, 0.5774, 0.749], ["Zr", 0.032, 0.0307, 0.5727], ["Zr", 0.0646, 0.4425, 0.1391], ["Zr", 0.8567, 0.2238, 0.9209], ["Er", 0.7574, 0.4512, 0.1358], ["O", 0.3919, 0.831, 0.6829], ["O", 0.8565, 0.8266, 0.4391], ["O", 0.116, 0.059, 0.3853], ["Zr", 0.9769, 0.4926, 0.7941], ["O", 0.2554, 0.0252, 0.5635], ["Zr", 0.2116, 0.736, 0.6803], ["Zr", 0.2575, 0.5913, 0.3505], ["O", 0.3356, 0.2209, 0.3152], ["O", 0.8646, 0.3485, 0.4662], ["O", 0.7592, 0.0709, 0.0173], ["O", 0.4128, 0.9394, 0.4286], ["O", 0.1159, 0.7641, 0.2979], ["O", 0.5342, 0.591, 0.7866], ["O", 0.358, 0.7452, 0.2834], ["Zr", 0.4723, 0.9119, 0.242], ["Zr", 0.0264, 0.9244, 0.8578], ["O", 0.9239, 0.5922, 0.4989], ["O", 0.9243, 0.5573, 0.1716], ["O", 0.002, 0.3075, 0.8255], ["Er", 0.5507, 0.6373, 0.3088], ["O", 0.7966, 0.2654, 0.2238], ["O", 0.9179, 0.3612, 0.0414], ["O", 0.0907, 0.066, 0.7373], ["O", 0.9991, 0.0934, 0.9397], ["Zr", 0.8985, 0.9478, 0.0988], ["Zr", 0.7656, 0.2399, 0.5946], ["O", 0.2037, 0.8601, 0.8212], ["O", 0.8633, 0.7948, 0.1875], ["O", 0.7817, 0.1502, 0.7566], ["O", 0.5616, 0.6055, 0.5129], ["O", 0.0887, 0.8457, 0.5551], ["Zr", 0.7376, 0.5174, 0.515], ["O", 0.0906, 0.5154, 0.9496], ["O", 0.5762, 0.3345, 0.2383], ["Zr", 0.6508, 0.1733, 0.1326], ["O", 0.071, 0.8786, 0.0393], ["Zr", 0.1856, 0.1408, 0.2017], ["O", 0.8177, 0.0235, 0.2677], ["O", 0.0811, 0.4685, 0.6589], ["O", 0.0101, 0.0976, 0.1719], ["O", 0.3485, 0.7141, 0.9544], ["O", 0.6352, 0.3512, 0.5037], ["Zr", 0.2406, 0.2057, 0.4842], ["Zr", 0.5285, 0.227, 0.3922], ["Zr", 0.5549, 0.7225, 0.6582], ["Zr", 0.5467, 0.6744, 0.983], ["O", 0.2422, 0.2456, 0.6755], ["Er", 0.7084, 0.9627, 0.8072], ["O", 0.2455, 0.4117, 0.4951], ["O", 0.8615, 0.0965, 0.4956], ["O", 0.6254, 0.8992, 0.6212], ["O", 0.0249, 0.6918, 0.7452], ["O", 0.7462, 0.6723, 0.6515], ["Zr", 0.9253, 0.1778, 0.3251], ["O", 0.4657, 0.203, 0.0719], ["Zr", 0.1644, 0.2113, 0.8429], ["N", 0.4554, 0.4983, 0.0386]]}, "run_times": ["r²SCAN and HSE06 on the channel's crystal in our DFT code (4 atoms): 11 s on 16 vCPUs (Intel Xeon).", "melt, quench and vibrations of the glass with PET-MAD, 6 runs (100 atoms): 1,784 to 2,529 s each on 4 vCPUs (AMD EPYC).", "r²SCAN relaxation of the glass in our DFT code, 6 runs (100 atoms): 247 to 504 s each on 16 vCPUs (AMD EPYC, Intel Xeon).", "levels of the glass in our DFT code, once with HSE06 and twice with dielectric-dependent PBE0, 6 runs (100 atoms): 262 to 524 s each on 16 vCPUs (AMD EPYC, Intel Xeon).", "melt and quench of the insulator on the channel with PET-MAD, 10 runs (285 atoms): 792 to 3,002 s each on 16 vCPUs (AMD EPYC, Intel Xeon).", "r²SCAN relaxation of the stack in our DFT code, 10 runs (375 atoms): 328 to 836 s each on 16 vCPUs (AMD EPYC, Intel Xeon)."]}